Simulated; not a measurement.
{"property": "energy of a planar fault", "host": "GaN", "host_structure": "wurtzite", "fault": "I2 stacking fault on (0 0 0 1)", "condition": "2×10²⁰ free electrons per cm³", "series": ["The I2 stacking fault on (0 0 0 1) in wurtzite GaN, by free carriers"], "definition": "The energy is the excess over the perfect crystal, for each unit of the fault's area. The carriers have a uniform background of opposite charge in place of dopants, in the neutral crystal's lattice. The smearing weakens their binding, and a deep level can draw only on the carriers of this short cell.", "method": "r²SCAN, with plane waves and PAW, in a periodic cell of 40 atoms with no vacuum, and one fault in its 52 Å. The stacking defines the structure, so none was searched for. The atoms and the cell relaxed along the normal, keeping the threefold symmetry. The plane waves faded out smoothly about a cutoff of 510 eV, with Gaussian smearing of 0.1 eV, and energies are taken to zero width. It was relaxed on 16×16×1 (generalised) k-points, and its energy is on 32×32×2 (generalised). The DFT code's search for lower electronic states ran on each final structure, and included magnetic ones. HSE06, PBEsol and LDA repeated it as single points on r²SCAN's structures, at 480, 480 and 480 eV. The structures were scaled by 1.000 for PBEsol and 0.991 for LDA, which brings the pure host to that functional's own volume. HSE06 took the coarser mesh, and its energies add r²SCAN's change from that to the finer one. There is no spin–orbit coupling, and no vibration or temperature. Neighbours are listed out to 2.37 Å, or to 1.22 times the nearest one's distance if that is more.", "known_errors": "Against measured intrinsic, I2 and single Shockley faults in 20 semiconductors, the median error was 10% (6 mJ/m²) in r²SCAN, 11% in HSE06, 18% in PBEsol and 29% in LDA. r²SCAN missed by a factor of 1.7 to 4.6 in ZnO, where it was low, and in GaN, InN, BeO, ZnS and ZnSe, where it was high. Other stackings' energies weren't checked. Cells half as long again moved 14 faults' energies by 1.2 mJ/m² (0.5%) on average, and at most by 9 (2.5%). The effect of strain or of carriers hasn't been checked against measurements.", "fault_energy_mJ_per_m2": {"r2SCAN": 48.3, "HSE06": 66.4, "PBEsol": 39.5, "LDA": 36.5}, "agreement": "The methods agree on the sign. They span 29.9, or 63% of their mean size.", "at_the_fault_r2SCAN": {"energy_for_each_cell_of_the_plane_meV": 26.4, "area_of_that_cell_ang2": 8.78, "on_the_coarser_mesh_mJ_per_m2": 49.5, "expansion_along_the_normal_ang": 0.008, "layers_by_cubic_or_hexagonal_stacking": "hhhhhhhhhcchhhhhhhhh", "nearest_inequivalent_atoms": [{"element": "Ga", "height_ang": -4.87, "stacking": "hexagonal", "neighbours_ang": "4 N at 1.948", "bader_charge_e": 1.66}, {"element": "N", "height_ang": -2.92, "stacking": "hexagonal", "neighbours_ang": "3 Ga at 1.946, 1 Ga at 1.951", "bader_charge_e": -1.66}, {"element": "Ga", "height_ang": -2.28, "stacking": "cubic", "neighbours_ang": "3 N at 1.946, 1 N at 1.953", "bader_charge_e": 1.66}, {"element": "N", "height_ang": -0.32, "stacking": "cubic", "neighbours_ang": "3 Ga at 1.947, 1 Ga at 1.953", "bader_charge_e": -1.66}, {"element": "Ga", "height_ang": 0.32, "stacking": "cubic", "neighbours_ang": "3 N at 1.947, 1 N at 1.954", "bader_charge_e": 1.65}, {"element": "N", "height_ang": 2.27, "stacking": "cubic", "neighbours_ang": "3 Ga at 1.947, 1 Ga at 1.954", "bader_charge_e": -1.66}, {"element": "Ga", "height_ang": 2.91, "stacking": "hexagonal", "neighbours_ang": "3 N at 1.947, 1 N at 1.953", "bader_charge_e": 1.65}, {"element": "N", "height_ang": 4.87, "stacking": "hexagonal", "neighbours_ang": "3 Ga at 1.946, 1 Ga at 1.953", "bader_charge_e": -1.67}]}, "perfect_crystal_r2SCAN": {"space_group": "P6_3mc (186)", "unstrained_cell_to_which_the_indices_refer": {"a_ang": 3.184, "b_ang": 3.184, "c_ang": 5.184, "alpha": 90.0, "beta": 90.0, "gamma": 120.0}, "bulk_modulus_at_fixed_shape_and_sites_GPa": 197, "unstrained_gap_eV": 2.37, "atoms": [{"element": "N", "neighbours_ang": "3 Ga at 1.946, 1 Ga at 1.953", "bader_charge_e": -1.67}, {"element": "Ga", "neighbours_ang": "3 N at 1.946, 1 N at 1.953", "bader_charge_e": 1.66}]}, "structure_r2SCAN": {"space_group": "R3m (160)", "cell_ang": [[3.184, 0.0, 0.0], [1.592, 2.757, 0.0], [-1.592, -0.919, 51.85]], "atoms_ang": ["Ga 0.000 0.000 -0.003", "N 0.000 0.000 1.950", "Ga 1.592 0.919 2.589", "N 1.592 0.919 4.542", "Ga 0.000 0.000 5.181", "N 0.000 0.000 7.134", "Ga 1.592 0.919 7.773", "N 1.592 0.919 9.726", "Ga 0.000 0.000 10.365", "N 0.000 0.000 12.318", "Ga 1.592 0.919 12.958", "N 1.592 0.919 14.910", "Ga 0.000 0.000 15.550", "N 0.000 0.000 17.502", "Ga 1.592 0.919 18.142", "N 1.592 0.919 20.094", "Ga 0.000 0.000 20.735", "N 0.000 0.000 22.686", "Ga 1.592 0.919 23.326", "N 1.592 0.919 25.279", "Ga 3.184 1.838 25.921", "N 3.184 1.838 27.875", "Ga 0.000 0.000 28.518", "N 0.000 0.000 30.470", "Ga 3.184 1.838 31.109", "N 3.184 1.838 33.062", "Ga 0.000 0.000 33.702", "N 0.000 0.000 35.655", "Ga 3.184 1.838 36.294", "N 3.184 1.838 38.247", "Ga 0.000 0.000 38.886", "N 0.000 0.000 40.839", "Ga 3.184 1.838 41.478", "N 3.184 1.838 43.431", "Ga 0.000 0.000 44.070", "N 0.000 0.000 46.023", "Ga 3.184 1.838 46.662", "N 3.184 1.838 48.616", "Ga 0.000 0.000 49.255", "N 0.000 0.000 51.208"]}, "run_times": ["r²SCAN relaxation of the perfect crystal, in the DFT code (4 atoms): 12 s on 8 vCPUs (AMD EPYC).", "r²SCAN relaxation of a fault, with single points of it and of the perfect crystal, in the DFT code (40 atoms): 420 s on 16 vCPUs (AMD EPYC).", "HSE06 single points on r²SCAN's structures, in the DFT code (40 atoms): 49 s on one H200.", "PBEsol search for the perfect crystal's volume, in the DFT code (4 atoms): 4 s on 8 vCPUs (AMD EPYC).", "PBEsol single points on r²SCAN's structures, in the DFT code (40 atoms): 139 s on 32 vCPUs (AMD EPYC).", "LDA search for the perfect crystal's volume, in the DFT code (4 atoms): 4 s on 8 vCPUs (AMD EPYC).", "LDA single points on r²SCAN's structures, in the DFT code (40 atoms): 176 s on 32 vCPUs (AMD EPYC)."]}